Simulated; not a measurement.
{"formula": "Sr2InSn4", "space_group": "P2_1/m", "property": "Mössbauer parameters", "of": {"nucleus": "119Sn"}, "method": {"name": "r²SCAN", "program": "dft", "known_error": "In our tests its isomer shifts missed 27 measured ones by 0.12 mm/s on average, and its splittings were typically a quarter off, and too large for tin(II)."}, "notes": ["The parameters are for atoms at rest. Velocities are for the γ ray of 23.87 keV. The splitting has the sign of eQVzz, for the excited level's tabulated quadrupole moment Q of −132 mb (Stone, IAEA, INDC(NDS)-0833, 2021). A site's number counts its element's sites in the structure's order.", "The isomer shift is against CaSnO₃ or SnO₂, from the density at the nucleus by a straight line that is fitted to the measured shifts of 27 sites. How well it ranks similar crystals hasn't been tested.", "Spin–orbit coupling is left out, which can move the gradients at and beside In and Sn. In our tests it moved some heavy elements' by next to nothing, and Bi's in Bi₂Se₃ by over half.", "The remaining notes are on the crystal's structure and ground state.", "r²SCAN puts grey tin, the reference for Sn, about 0.1 eV per atom too far below white tin, the metal (against the real difference in Mehl et al., arXiv:2010.07168). So a metal's formation energy can be about 0.1 eV too high for each Sn atom, as our fit to measured intermetallics also finds, with a wide scatter. That changes its energy above the hull only where elemental Sn is a competing phase."], "values": {"sites": {"Sn1": {"isomer_shift_mm_per_s": 2.27, "quadrupole_splitting_mm_per_s": 1.61, "Vzz_1e21_V_per_m2": -19.0, "asymmetry": 0.38, "Vzz_axis": "at 77° to its shortest bond (to Sn)"}, "Sn2": {"isomer_shift_mm_per_s": 2.4, "quadrupole_splitting_mm_per_s": -0.67, "Vzz_1e21_V_per_m2": 8.06, "asymmetry": 0.22, "Vzz_axis": "at 24° to its shortest bond (to In)"}, "Sn3": {"isomer_shift_mm_per_s": 2.28, "quadrupole_splitting_mm_per_s": -0.79, "Vzz_1e21_V_per_m2": 8.99, "asymmetry": 0.62, "Vzz_axis": "towards a neighbouring Sn"}}, "mean_isomer_shift_mm_per_s": 2.31}, "structure": {"cell": {"a": 6.249, "b": 6.772, "c": 10.512, "beta": 103.22}, "sites": [["Sr", "2e", 0.1132, 0.25, 0.4124], ["Sr", "2e", 0.704, 0.25, 0.992], ["In", "2e", 0.1245, 0.25, 0.8217], ["Sn", "2e", 0.2415, 0.25, 0.1155], ["Sn", "2e", 0.7182, 0.25, 0.6068], ["Sn", "4f", 0.4086, 0.5188, 0.7022]], "relaxed_in": "r²SCAN", "starting_structure": "a calculated one from the Alexandria database"}, "ground_state": {"method": "r²SCAN", "program": "dft", "energy_above_hull_meV_per_atom": 83, "magnetic_order": "none"}, "notes_on_the_results": {"notes": ["By Löwdin's projections, Sn1's valence shell holds 1.40 s and 2.79 p electrons, of which the p orbital along the axis of Vzz holds 1.12 electrons, and the two across it 0.84 each on average; Sn2's valence shell holds 1.46 s and 2.61 p electrons, of which the p orbital along the axis of Vzz holds 0.82 electrons, and the two across it 0.90 each on average; Sn3's valence shell holds 1.42 s and 2.64 p electrons, of which the p orbital along the axis of Vzz holds 0.78 electrons, and the two across it 0.93 each on average. These counts move charge from anions to cations, so they compare only between sites with like neighbours, and to about 0.03 electron. In our tests such counts followed large changes of a gradient, but not always those of about 10%. In a few test crystals an s electron was worth about +3.6 mm/s of shift, and a p electron −0.4."]}, "run_times": {"this_property": ["r²SCAN single point with electric field gradients, 2 runs (14 atoms): 17 s (216 k-points) and 25 s (420 k-points) on 16 vCPUs (AMD EPYC).", "r²SCAN single point (14 atoms, 216 k-points): 24 s on 16 vCPUs (AMD EPYC).", "Together these used 18 vCPU-minutes."]}}